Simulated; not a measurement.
{"formula": "InCr(BO3)2", "space_group": "R-3", "property": "band gap and magnetic moments under pressure", "method": {"name": "r²SCAN+U (U = 1 eV on Cr), from cells of slightly less and more volume with the shape and atoms relaxed, at 0 K", "program": "dft", "known_error": "In our tests of r²SCAN on nine mostly stiff crystals without moments, the gap's dE/d ln V was on average 1.0 eV from the measured one and its dE/dP 7 meV per GPa, though a soft crystal's error per GPa can be many times that, and those tests say nothing of a magnet's slopes."}, "notes": ["The remaining notes are on the crystal's structure and ground state.", "In our tests on oxides, the gap in r²SCAN with a U missed measured ones by 0.5 eV on average, and was about as often too wide as too narrow.", "r²SCAN+U can choose the wrong magnetic order, or give one to a crystal that really has none."], "caution": "The crystal's structure or ground state is in some doubt; see the notes after the results.", "structure": {"cell": {"a": 4.711, "c": 14.91}, "sites": [["In", "3a", 0, 0, 0], ["Cr", "3b", 0, 0, 0.5], ["B", "6c", 0, 0, 0.2443], ["O", "18f", 0.0196, 0.3012, 0.2458]], "relaxed_in": "r²SCAN+U (U = 1 eV on Cr)", "starting_structure": "a calculated one, made by putting other elements into a structure from the Materials Project or the Crystallography Open Database and relaxing it with the learned potential PET-OMat"}, "values": {"gap_slope_with_pressure_meV_per_GPa": 22.6, "gap_slope_with_log_volume_eV": -4.18, "least_direct_gap_slope_with_log_volume_eV": -4.05, "log_moment_slope_with_log_volume": 0.13, "hydrostatic_bulk_modulus_GPa": 185}, "ground_state": {"method": "r²SCAN+U", "program": "dft", "energy_above_hull_meV_per_atom": 0, "band_gap_eV": 3.52, "magnetic_order": "ferromagnetic", "kind_of_order_is_decided_in_this_method": false}, "notes_on_the_results": {"notes": ["With 2% less and more volume (steps of 0.02 in ln V), and the shape and atoms relaxed, in the same magnetic order, the pressure changes by +3.87 and −3.54 GPa, which is a bulk modulus of 185 GPa. Each 1% of volume changes a by 0.21% and c by 0.57%.", "The r²SCAN+U gap changes by +83 meV when squeezed and by −85 meV when stretched, so dE/d ln V is −4.18 eV and dE/dP is 22.6 meV per GPa.", "The least direct gap changes by +80 meV when squeezed and by −82 meV when stretched, so its dE/d ln V is −4.05 eV and its dE/dP is 21.9 meV per GPa.", "The integral of the spin density's size, which is 0.32 μB per atom, changes by −0.26% when squeezed and by +0.28% when stretched, so d ln m/d ln V is 0.13. The net moment doesn't change.", "The remaining notes are on the crystal's structure and ground state.", "The magnetic order is undecided, since the lowest states are too close to rank with confidence.", "The gap depends on the order: in r²SCAN+U and on the same k-points, another state, with opposed spins and no net moment, has a gap that is 0.18 eV wider."]}, "run_times": {"this_property": ["r²SCAN+U relaxation in a fixed cell, 5 runs (10 atoms, 448 k-points, spin-polarised): from 10 s (3 steps) to 20 s (5 steps) on 16 vCPUs (AMD EPYC), summing to 73 s.", "r²SCAN+U single point with band energies, 3 runs (10 atoms, 448 k-points, bands at 42 k-points, spin-polarised): 5 to 8 s each on 16 vCPUs (AMD EPYC), summing to 21 s.", "Together these used 25 vCPU-minutes."]}}